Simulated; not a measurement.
{"formula": "Ag2CdGeTe4", "space_group": "I-4", "property": "Seebeck coefficient against doping and temperature", "of": {"carriers": "electrons"}, "method": {"name": "Boltzmann equation at a constant relaxation time, on HSE06's bands with spin–orbit coupling, as our own script fitted them to its levels and r²SCAN's", "program": "The DFT code and BoltzTraP2 26.3.1", "known_error": "In our tests on 16 doped crystals with gaps under 1 eV in r²SCAN, it missed 66 measured coefficients by 20 μV/K in the median, and nine in ten by under 70."}, "notes": ["BoltzTraP2 interpolated the bands from 218 k-points that symmetry leaves distinct, and misses further points near the edges by about 1 meV.", "Each mass is that of one parabolic band with as many electrons and the same conductivity or Seebeck coefficient. Those are of the electrons alone, and count the undoped crystal's own among them.", "The values without an axis are for grains of all orientations side by side.", "While one sign of carrier conducts, the coefficient depends on how the relaxation time changes with energy, and not on its length. The second set of values has scattering in proportion to the density of states, which in doped crystals missed measurements by more, nearly always falling short, and sometimes had the wrong sign.", "Doping only moves the Fermi level in the static crystal's bands, which is crude at 10²¹ per cm³. Phonon drag and polarons are left out, and whether the crystal can be so doped or so heated isn't calculated.", "The remaining notes are on the crystal's structure and ground state.", "The ground state's two gaps alone don't show whether spin–orbit coupling has inverted the bands.", "r²SCAN+rVV10 puts Cu's and Ag's filled d levels too high, so such a compound's gap is typically 0.6 to 1.1 eV too narrow, and can close.", "With spin–orbit coupling a gap in r²SCAN+rVV10 is usually too narrow, unless the bands are inverted, so it needn't be nearer the real one than the gap without."], "caution": "Some of these results are doubtful; see the notes after them.", "values": {"net_doping_per_cm3": [1e+18, 1e+19, 1e+20, 1e+21], "seebeck_coefficient_microvolt_per_K": {"300 K": [-193, -104, -68, null], "600 K": [-369, -220, -127, null], "900 K": [-352, -316, -179, -76]}, "seebeck_coefficient_with_scattering_by_density_of_states_microvolt_per_K": {"300 K": [-126, 14, 6, null], "600 K": [-235, -63, 33, null], "900 K": [-300, -144, 3, 21]}, "seebeck_coefficient_by_axis_microvolt_per_K": {"a": {"300 K": [-194, -108, -73, null], "600 K": [-376, -228, -136, null], "900 K": [-373, -329, -191, -83]}, "c": {"300 K": [-192, -97, -57, null], "600 K": [-353, -200, -101, null], "900 K": [-302, -282, -141, -34]}}, "conductivity_over_relaxation_time_1e18_per_ohm_m_s": {"300 K": [0.28, 1.8, 9.0, null], "600 K": [0.16, 1.3, 7.8, null], "900 K": [0.14, 0.9, 6.5, 33]}, "conductivity_over_relaxation_time_by_axis_1e18_per_ohm_m_s": {"a": {"300 K": [0.28, 1.8, 9.7, null], "600 K": [0.17, 1.4, 8.6, null], "900 K": [0.15, 0.96, 7.3, 42]}, "c": {"300 K": [0.28, 1.8, 7.7, null], "600 K": [0.16, 1.2, 6.3, null], "900 K": [0.12, 0.76, 4.8, 15]}}, "undoped_seebeck_coefficient_microvolt_per_K": {"600 K": -290, "900 K": -135}, "undoped_seebeck_coefficient_with_scattering_by_density_of_states_microvolt_per_K": {"600 K": -507, "900 K": -329}, "undoped_seebeck_coefficient_by_axis_microvolt_per_K": {"a": {"600 K": -308, "900 K": -166}, "c": {"600 K": -255, "900 K": -66}}, "undoped_conductivity_over_relaxation_time_1e18_per_ohm_m_s": {"600 K": 0.0065, "900 K": 0.091}, "undoped_conductivity_over_relaxation_time_by_axis_1e18_per_ohm_m_s": {"a": {"600 K": 0.0065, "900 K": 0.095}, "c": {"600 K": 0.0064, "900 K": 0.085}}, "undoped_carriers_of_each_sign_per_cm3": {"600 K": 2.9e+16, "900 K": 6.2e+17}, "fermi_level_above_the_conduction_band_bottom_eV": {"300 K": [0.02, 0.13, 0.26, null], "600 K": [-0.06, 0.07, 0.23, null], "900 K": [-0.18, -0.02, 0.18, 0.48]}, "conductivity_mass_in_electron_masses": {"300 K": [0.1, 0.15, 0.31, null], "600 K": [0.17, 0.21, 0.36, null], "900 K": [0.29, 0.32, 0.43, 0.86]}, "seebeck_mass_in_electron_masses": {"300 K": [0.091, 0.18, 0.5, null], "600 K": [0.19, 0.26, 0.52, null], "900 K": [0.36, 0.39, 0.57, 0.87]}, "highest_power_factor_over_relaxation_time_1e10_W_per_m_K2_s": {"300 K": 4.3, "600 K": 13, "900 K": 23}, "doping_at_that_power_factor_per_cm3": {"300 K": 7e+19, "600 K": 1e+20, "900 K": 3e+20}, "seebeck_coefficient_at_that_power_factor_microvolt_per_K": {"300 K": -77, "600 K": -111, "900 K": -129}, "with_a_coefficient_of_at_least_100_microvolt_per_K": {"highest_power_factor_over_relaxation_time_1e10_W_per_m_K2_s": {"300 K": 3.2}, "doping_at_that_power_factor_per_cm3": {"300 K": 2e+19}, "seebeck_coefficient_at_that_power_factor_microvolt_per_K": {"300 K": -100}}, "gap_of_these_bands_eV": 0.61}, "structure": {"cell": {"a": 6.387, "c": 12.422}, "sites": [["Ag", "2a", 0, 0, 0], ["Ag", "2c", 0, 0.5, 0.25], ["Cd", "2b", 0, 0, 0.5], ["Ge", "2d", 0, 0.5, 0.75], ["Te", "8g", 0.2334, 0.2579, 0.8699]], "relaxed_in": "r²SCAN+rVV10", "starting_structure": "a calculated one, made by putting other elements into a structure from the Materials Project or the Crystallography Open Database and relaxing it with the learned potential PET-OMat"}, "ground_state": {"method": "r²SCAN+rVV10", "program": "dft", "energy_above_hull_meV_per_atom": 6, "magnetic_order": "none"}, "notes_on_the_results": {"notes": ["The bands are r²SCAN's, corrected by a fit to HSE06's own levels at 35 k-points. Near the edges the fit misses a point that is left out of it by about 5 meV, on average.", "The bands have a gap of 0.61 eV, against a gap of 0.19 eV in r²SCAN with spin–orbit coupling. HSE06 was made self-consistent on a thin k-mesh, which can widen a narrow gap by about 0.05 eV.", "Within 0.3 eV of their bottom, the conduction bands have minima at Γ (one valley) and at the zone-boundary point k = (0.5, 0.5, 0) (2 valleys, 0.17 eV higher). Here k is in the reciprocal axes of the conventional cell. Valleys with a barrier of under 15 meV between them count as one.", "The undoped crystal's own electrons and holes change the coefficient by 10 μV/K or more up to 10¹⁸ per cm³ at 900 K, and the second set's often at heavier doping and lower temperature too. Those values hang on the gap, and on giving electrons and holes the same relaxation time.", "The undoped values hang on the gap, and the coefficient above all on the assumption that electrons and holes have the same relaxation time. At 600 K they hold only for a perfect crystal, since a real one's defects can outnumber so few carriers. At 300 K the gap is too wide for the sums to give them.", "A null Seebeck coefficient at one doping is where the Fermi level would lie over 0.5 eV beyond the gap, which wasn't calculated.", "The highest power factor is sought among the dopings of 10¹⁷ to 10²¹ per cm³ that give the coefficient the carriers' own sign, and leave the Fermi level within 0.5 eV of the gap. At 300 K its coefficient is under 100 μV/K in size, so the carriers' own conduction of heat would leave a poor thermoelectric."]}, "run_times": {"this_property": ["r²SCAN single point, 2 runs (8 atoms): 9 s (36 k-points) and 17 s (144 k-points) on 4 vCPUs (AMD EPYC).", "r²SCAN single point with band energies, 3 runs (8 atoms, 5×5×5 k-mesh): from 14 s (bands at 3 k-points) to 35 s (bands at 80 k-points) on 4 vCPUs (AMD EPYC), summing to 65 s.", "r²SCAN+SOC single point with band energies, 7 runs (8 atoms, 75 k-points): from 12 s (bands at 5 k-points) to 36 s (bands at 107 k-points) on 16 vCPUs (AMD EPYC), summing to 2.4 min.", "Gaussian-process model of a hybrid's correction to the bands, 3 runs: 2 s each on 4 vCPUs (AMD EPYC), summing to 6 s.", "HSE06+SOC single point with band energies, 2 runs (8 atoms, 16 k-points, light settings): 2.4 min (bands at 12 k-points) and 3.0 min (bands at 18 k-points) on 16 vCPUs (AMD EPYC).", "BoltzTraP2, band interpolation and Boltzmann transport (8 atoms, 8 bands, 218 irreducible k-points): 9 s on 4 vCPUs (AMD EPYC).", "BoltzTraP2, band interpolation and search for valleys (8 atoms, 8 bands, 218 irreducible k-points): 10 s on 4 vCPUs (AMD EPYC).", "Together these used 2.2 vCPU-hours."]}}